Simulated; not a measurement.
{"formula": "Ga2O3", "space_group": "R-3c", "property": "a calculation that gave no result", "of": {"calculation": "a search for hops in a learned potential", "settings": {"ion": "Ga", "by": "interstitial"}}, "method": {"name": "a search for hops in a learned potential, for the crystal as relaxed in r²SCAN", "program": "UPET 0.3.1, and the DFT code"}, "notes": ["The remaining notes are on the crystal's structure and ground state.", "The measured crystal that matches it was made under high pressure, and may be only metastable at normal pressure.", "A real form can lie above another if it is made at high pressure or temperature. DFT can also misrank two forms, as r²SCAN puts rutile above anatase, and hcp Co above bcc.", "The gap in r²SCAN is typically 20 to 30% too narrow, by our tests."], "caution": "Some of these results are doubtful; see the notes after them.", "structure": {"cell": {"a": 4.984, "c": 13.443}, "sites": [["Ga", "12c", 0, 0, 0.1446], ["O", "18e", 0.3036, 0, 0.25]], "relaxed_in": "r²SCAN", "starting_structure": "a measured one from the Crystallography Open Database"}, "ground_state": {"method": "r²SCAN", "program": "dft", "energy_above_hull_meV_per_atom": 18, "magnetic_order": "none"}, "notes_on_the_results": {"notes": ["No barrier is given for interstitial Ga, since the search in the learned potential failed to reach the saddle of a hop that may decide the barrier, and a second search, in PET-OMat, gave no sound path either. So DFT had no sound path to calculate. The search ran in the learned potential PET-MAD, in a supercell of 80 atoms that repeats every 10.0 Å, with the crystal's lattice held. The interstitial and its saddles were then relaxed again in a cell of 320 atoms (14.6 Å), whose energies are given. The potential has no notion of charge. The interstitial is at (0.00, 0.00, 0.00), with 6 O at 1.96 Å and 2 Ga at 2.41 Å. Energies are counted from the interstitial's lowest form. The lowest hop is one in which 2 atoms move together, by 2.89 and 1.94 Å, with its saddle at 2.40 eV. Of 6 candidate hops, 2 were followed to a saddle, and 1 of those proved to be several hops in a row. As the potential relaxes them, without DFT, the hops that it followed to a saddle cross the crystal in all three directions at 2.40 eV, which is at best an upper limit. That figure doesn't count as a value. Halfway along, and roughly relaxed by the potential in the smaller cell, one hop whose saddle wasn't reached lies at 2.99 eV. The search broke down there, so that is no result. Every barrier, place, length and energy here, but the perfect crystal's, comes from structures that the learned potential relaxed and DFT didn't. Fixed settings of the search for hops, unless a run says otherwise: BFGS relaxes the defect's forms to 0.015 eV/Å or for 150 steps, whichever comes first. A band starts with 5 to 9 images between its ends, and has springs of 1 eV/Å² and the improved tangent. FIRE moves it to 0.3 eV/Å or for 25 steps, and then, with its top image climbing and looser limits for the others, to 0.04 eV/Å or for 80 steps. A band that passes a resting place is split there. A top image that hasn't settled is then moved on its own, by BFGS. A hop is given up if its ends relax to other places, if over 0.12 eV/Å is left on its top image, or if an atom jumps over 2.2 Å between images. In a larger cell BFGS relaxes each form and saddle to 0.01 eV/Å or for 110 steps, with a saddle kept from moving along its band. Any band still running 120 minutes into the search is stopped, and so is any relaxation at 180 minutes. Within one search, any second potential only recalculates the energies, with no atom moved, and its figures aren't given here.", "In hindsight, the atoms don't move in step in the hop whose moves are 2.89 and 1.94 Å, though they're said to move together. At the top of its path, at least one of them has under a third of the fastest one's pace, for the length of its move.", "The remaining notes are on the crystal's structure and ground state.", "The crystal lies 18 meV per atom above another structure of this formula, a measured one (COD 2004987) in space group C2/m."]}, "run_times": {"this_calculation": ["The learned potential PET-MAD, relaxations and nudged elastic bands for an interstitial's hops (81 atoms, at least 2 paths, minima and saddles relaxed again with 321 atoms): 27 min on 16 vCPUs (Intel Xeon).", "The learned potential PET-OMat, relaxations and nudged elastic bands for an interstitial's hops (81 atoms, at least 3 paths, minima and saddles relaxed again with 321 atoms): 36 min on 16 vCPUs (Intel Xeon).", "Together these used 17 vCPU-hours."]}}